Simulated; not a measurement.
{"formula": "LaV3O9", "space_group": "C222_1", "property": "second-order optical susceptibility", "method": {"name": "r²SCAN perturbation theory to third order, for the electrons at low frequency with the ions held", "program": "The DFT code, with our own scripts for the figures over directions", "known_error": "In our tests on 17 crystals with gaps over 1.5 eV in r²SCAN, a main entry was typically 15% from the one measured with infrared light and at worst 3 times it, in NaNO₂, and small entries were far rougher."}, "notes": ["The response has local fields but no excitons, and keeps r²SCAN's own gap, which is about 3.0 eV on its k-mesh, though a mesh can miss the band edges.", "d is half of χ⁽²⁾, in Voigt's notation with x, y and z along a, b and c. Symmetry, and Kleinman's at low frequency, gives the entries that aren't listed, and all change sign in the inverted crystal.", "A powder's d is Kurtz and Perry's root mean square over orientations, which ignores phase matching. The largest d is a size, without its sign.", "Miller's ratio is the powder's d over the cube of the mean linear susceptibility.", "The remaining notes are on the crystal's structure and ground state.", "In our tests on thirteen oxides of pentavalent V, the gap in r²SCAN was from 13% narrower than the measured one to 30% wider, and more often wider."], "caution": "The crystal's structure or ground state is in some doubt; see the notes after the results.", "structure": {"cell": {"a": 9.054, "b": 11.967, "c": 7.758}, "sites": [["La", "4a", 0.1125, 0, 0], ["V", "4a", 0.7482, 0, 0], ["V", "8c", 0.02, 0.3226, 0.4645], ["O", "4b", 0, 0.3672, 0.25], ["O", "8c", 0.0053, 0.186, 0.4776], ["O", "8c", 0.1349, 0.3883, 0.9361], ["O", "8c", 0.1414, 0.0221, 0.6696], ["O", "8c", 0.1799, 0.3704, 0.537]], "relaxed_in": "r²SCAN", "starting_structure": "a calculated one from the Alexandria database"}, "values": {"powder_d_pm_per_V": 1.9, "largest_d_with_pump_and_harmonic_polarised_alike_pm_per_V": 2.6, "light_polarised_for_that_d": "at θ = 55° from z and φ = 45° from x", "d_pm_per_V": {"d14": -2.25}, "refractive_indices_for_light_polarised": {"along a": 1.966, "along b": 1.938, "along c": 1.839}, "miller_ratio_pm_per_V": 0.1}, "ground_state": {"method": "r²SCAN", "program": "dft", "energy_above_hull_meV_per_atom": 34, "magnetic_order": "none"}, "notes_on_the_results": {"notes": ["The remaining notes are on the crystal's structure and ground state.", "Another structure of this formula, one from the Materials Project in space group P2_1/m, lies 19 meV per atom below the crystal."]}, "run_times": {"this_property": ["r²SCAN DFPT Raman tensors and χ⁽²⁾ with their ground state (26 atoms, 2×2×2 k-mesh, 3×3×3 k-mesh for the density and further k-points of its own for the field's response): 2.4 min on 16 vCPUs (Intel Xeon)."]}}